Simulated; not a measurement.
{"formula": "CaY2Sb2", "space_group": "P4/mbm", "property": "plasma frequency and Fermi velocity", "method": {"name": "r²SCAN+rVV10", "program": "The DFT code and BoltzTraP2 26.3.1", "known_error": "In our tests on 28 metals, its plasma frequencies missed the measured ones by 13% in the median and were mostly too high, most of all in the magnets Fe and FeSn, at 1.7 and 2.6 times the measured."}, "notes": ["BoltzTraP2 interpolated the bands from 483 irreducible k-points. The sums over the Fermi surface are at 300 K, without spin–orbit coupling. The plasma frequency is Drude's, unscreened. All electrons are taken to have one mean free path λ, which isn't calculated. Correlations that make electrons heavier are left out."], "values": {"plasma_frequency_eV": 1.52, "rms_fermi_velocity_1e5_m_per_s": 3.21, "resistivity_times_mean_free_path_1e-16_ohm_m2": 72.2, "lowest_plasma_frequency_eV": 1.27, "highest_plasma_frequency_eV": 1.63, "resistivity_times_mean_free_path_along_best_axis_1e-16_ohm_m2": 64.8, "resistivity_times_mean_free_path_along_worst_axis_1e-16_ohm_m2": 93.7}, "structure": {"cell": {"a": 8.278, "c": 4.165}, "sites": [["Ca", "2a", 0, 0, 0], ["Y", "4h", 0.153, 0.653, 0.5], ["Sb", "4g", 0.3502, 0.8502, 0]], "relaxed_in": "r²SCAN+rVV10", "starting_structure": "a calculated one from the Alexandria database"}, "ground_state": {"method": "r²SCAN+rVV10", "program": "dft", "energy_above_hull_meV_per_atom": 72, "magnetic_order": "none"}, "notes_on_the_results": {"notes": ["The plasma frequency is 1.63 eV in the ab plane and 1.27 along c, with a root mean square of 1.52. On their own k-mesh, these sums have 0.25 states per eV and atom at the Fermi level.", "The resistivity times λ is 64.8 × 10⁻¹⁶ Ω m² in the ab plane and 93.7 along c, with a harmonic mean of 72.2."]}, "run_times": {"this_property": ["r²SCAN+rVV10 single point with band energies, 7 runs (10 atoms, 160 k-points): from 7 s (bands at 40 k-points) to 23 s (bands at 483 k-points) on 16 vCPUs (AMD EPYC), summing to 1.9 min.", "BoltzTraP2, band interpolation and Boltzmann transport, 4 runs (10 atoms, 5 bands): from 2 s (40 irreducible k-points) to 3 s (483 irreducible k-points) on 4 vCPUs (AMD EPYC), summing to 9 s.", "Together these used 30 vCPU-minutes."]}}